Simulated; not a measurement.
{"formula": "HfS2", "space_group": "Fd-3m", "property": "point defect", "of": {"defect": "Nb on Hf's site"}, "method": {"name": "r²SCAN supercell at one k-point, searched from several starting structures in PBEsol, corrected for its size, and set against HSE06's band edges", "program": "VASP 6.6.1, with our DFT code for the band edges and the permittivity, and pydefect 0.10.1 for the correction"}, "notes": ["Where Nb has a partly filled d or f shell, its levels are less sure, since r²SCAN misplaces such a shell."], "caution": "Some of these results are doubtful; see the notes after them.", "values": {"host_band_gap_eV": 1.43, "stable_charges": [1, 0, -1], "transition_levels": [{"charges": "+1/0", "above_valence_band_eV": 1.08, "below_conduction_band_eV": 0.35, "kind": "electron localised at the defect"}, {"charges": "0/-1", "above_valence_band_eV": null, "below_conduction_band_eV": null}], "formation_energy_with_fermi_level_at_valence_band_top_eV": {"+1": -0.41, "0": 0.68, "-1": 2.05, "-2": 3.82}, "formation_energy_with_fermi_level_in_mid_gap_eV": 0.31, "growth_for_these_energies": {"favours_the_defect": "most", "chemical_potentials_from_elements_at_0_K_eV": {"Nb": -2.92, "Hf": -4.67}, "in_equilibrium_with": ["solid NbS₂ from the Materials Project"]}, "unpaired_electrons": {"+1": 0, "0": 1, "-1": 2}, "capture_of_a_carrier": {"charge_before": 0, "captures": "hole", "zero_phonon_line_eV": 1.08, "relaxation_energy_eV": 0.34, "mean_phonon_energy_meV": 34, "huang_rhys_factor": 10.0, "classical_barrier_to_nonradiative_capture_eV": 0.41, "emission_peak_if_radiative_eV": 0.74, "emission_width_at_300_K_eV": 0.33}}, "structure": {"origin_choice": 2, "cell": {"a": 10.359}, "sites": [["Hf", "16c", 0, 0, 0], ["S", "32e", 0.246, 0.246, 0.246]], "relaxed_in": "r²SCAN", "starting_structure": "a calculated one from the Alexandria database"}, "ground_state": {"method": "r²SCAN", "program": "our DFT code", "energy_above_hull_meV_per_atom": 9, "magnetic_order": "none"}, "notes_on_the_results": {"notes": ["Charges from +1 to −3 were calculated, in a supercell of 48 atoms whose images lie 10.4 Å apart. There, at one mean-value k-point, away from Γ, VASP relaxed 15 defect structures with PBEsol, and then, with r²SCAN, the best at each charge that the defect held. A relaxation stops, often at its first step in the second functional, once it is predicted to gain under 4 meV more in the first or 8 meV in the second, and that gain is counted. One that runs out of steps may have up to 50 meV left. The size correction (after Kumagai and Oba) uses a static permittivity of 34.", "Aligned by the mean electrostatic potential, HSE06's valence-band top lies 0.30 eV below r²SCAN's, and its conduction-band bottom 0.16 eV above r²SCAN's, whose gap is 0.98 eV with the supercell's settings. These values leave out spin–orbit coupling, which narrows the ground state's gap by 0.05 eV. Unless it is said below, a deep level stays put while those edges move, so its depth changes by that edge's shift.", "At the level (+1/0) the electron is localised on a single Nb (one with 6 S neighbours). Its energy is taken from the orbital that it fills, in the distorted cell with that orbital empty, since r²SCAN would spread it out, and moves with the conduction-band bottom from r²SCAN to HSE06. The level (0/−1) isn't settled, since if the localised electron comes out too deep, it comes out too near the conduction band. The crossing (+1/−1) doesn't depend on that, and lies 1.23 eV above the valence-band top.", "At a charge of +1, it has 6 S at 2.44 to 2.54 Å, where Hf had 6 S at 2.55 Å. At a charge of −1, with two unpaired electrons and 69% of the atoms' spin on one Nb, it has 6 S at 2.55 Å, where Hf had 6 S at 2.55 Å. At a charge of 0 the defect has the localised electron. 62% of its orbital is on one Nb. The Nb's 6 bonds to S, of 2.44 to 2.54 Å, change by between −0.02 and +0.08 Å.", "At a charge of 0 the defect can capture a hole from the valence-band top, which frees 1.08 eV. The atoms then move, by 1.7 amu^½ Å in mass-weighted distance, and give 0.34 eV to phonons, so the emission peaks at 0.74 eV. Of that relaxation, 0.19 eV is the correction for the cell's size, mostly for the ions' polarisation beyond it. The motion and its forces are only those within the cell. By the forces that set off that motion, the phonons' mean energy is 34 meV, and so the Huang–Rhys factor is 10. That makes the band 0.25 eV wide at half its height in the cold, and 0.33 eV at 300 K. The two states' parabolas cross 0.41 eV up, which is the classical barrier to capture without light. Any error in HSE06's gap passes into these energies. Stiff modes rule the phonons' mean energy, so the Huang–Rhys factor is a lower bound. This isn't the light of a transition within Nb's own d or f shells, which wasn't calculated. In our tests in GaN, this method's emission peaks were 0.15 to 0.9 eV too low.", "These numbers aren't settled, and are only for information. Counted from the valence-band top, the runs put the level (0/−1) at 1.38 eV.", "With the Fermi level less than 0.41 eV above the valence-band top its energy is below zero, so it would form until it had pushed the Fermi level back.", "The charge 0 is stable by only 0.15 eV, which is within this method's error, so it may not be stable at all. Each charge's spin was chosen at a k-point that splits degenerate levels, and in PBEsol unless another came close there, so a higher one may be the true one. Only the nearest neighbours are listed, so longer bonds may be left out.", "The remaining notes are on the crystal's structure and ground state.", "The crystal lies 9 meV per atom above another structure of this formula, one from the Materials Project in space group P-3m1.", "At its size, the gap in r²SCAN is typically 20 to 40% too narrow, by our tests, and can be under half the real one."], "on_the_method": {"known_error": "Twenty donors' levels were 0.15 eV from measured ones on average, but the seven deeper than 0.1 eV were 0.4 off and the worst 1.4; formation energies were 0.5 eV off for Schottky and Frenkel pairs, nearly all in halides, and a like calculation of neutral oxygen vacancies was 0.8 eV off."}}, "run_times": {"this_property": ["Our DFT code, HSE06 single point (12 atoms, 4×4×4 k-mesh): 33 s on 16 vCPUs (AMD EPYC).", "Our DFT code, r²SCAN single point with band energies (12 atoms, 4×4×4 k-mesh, bands at 4 k-points): 11 s on 4 vCPUs (AMD EPYC).", "Our DFT code, r²SCAN DFPT Γ-point phonons, permittivity and Born charges with their ground state (12 atoms, 5×5×5 k-mesh, further k-points of its own for the field's response): 56 s on 16 vCPUs (AMD EPYC).", "pydefect, finite-size charge corrections, 24 runs: 2 to 5 s each on 4 vCPUs (AMD EPYC), summing to 67 s.", "Its runs, timed or not, include those on the perfect crystal, and any on an element, but not those behind its hull of competing phases."]}}